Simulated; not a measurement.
{"formula": "V6CN2", "space_group": "P4_2/mnm", "property": "Bader charges", "method": {"name": "r²SCAN, with Bader's analysis of the density", "program": "our DFT code", "known_error": "In our tests on over 100 crystals, our DFT code's and VASP's mean charges of an element differed by 0.01 e in the median, and by about 0.3 e at most, in perchlorates, where our DFT code's match a calculation with all the electrons."}, "notes": ["A Bader charge is not an oxidation state: in a salt it's usually smaller, and in an alloy it also counts how the atoms share the space.", "Our own script averages the atoms' charges, and gives any maximum of the density on a bond between two like atoms of a non-metal or metalloid to those atoms.", "Electrons between the atoms, as in an electride, count as an atom's unless the density has a maximum there."], "caution": "The crystal's structure or ground state is in some doubt; see the notes after the results.", "structure": {"cell": {"a": 4.703, "c": 8.714}, "sites": [["V", "4f", 0.2967, 0.2967, 0], ["V", "8j", 0.2946, 0.2946, 0.3314], ["C", "2a", 0, 0, 0], ["N", "4e", 0, 0, 0.3333]], "relaxed_in": "r²SCAN", "starting_structure": "a calculated one from the Alexandria database"}, "values": {"mean_charges_e": {"V": 0.95, "C": -2.03, "N": -1.85}, "mean_basin_volumes_Å3": {"V": 11.0, "C": 11.2, "N": 9.8}}, "ground_state": {"method": "r²SCAN", "program": "our DFT code", "energy_above_hull_meV_per_atom": 86, "magnetic_order": "ferromagnetic", "kind_of_order_is_decided_in_this_method": false}, "notes_on_the_results": {"notes": ["The remaining notes are on the crystal's structure and ground state.", "The magnetic order is undecided, since the lowest states are too close to rank with confidence. DFT often gives a metal weak moments that the real one lacks, so this one's may not be real."]}, "run_times": {"this_property": ["Our DFT code, r²SCAN single point with Bader charges (18 atoms, 486 k-points, spin-polarised): 68 s on 16 vCPUs (Intel Xeon)."]}}